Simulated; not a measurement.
{"formula": "Ti8NiBi2", "space_group": "C2/m", "property": "magnetic ground state among collinear orders", "method": {"name": "r²SCAN", "program": "dft", "known_error": "On metals with no moment on V to Ni or in an f shell in our tests, it told rightly whether a magnet has a net moment or is an antiferromagnet in 4 of 7, gave moments to 7 of 18 that have no magnetic order, and made weak magnets' moments several times too large. Its competing phases and elements may have used any of our builds. Put on one zero, their energies agreed within 0.13 meV per atom in nine of ten, but about one magnetic run in fifty ended in another state."}, "notes": ["The moments are spins alone, and a site's is that within a sphere whose radius is about 0.4 of its atom's shortest bond.", "A label such as Ti1 counts that element's sites, in the structure's order.", "The values with spin–orbit coupling rest on a further run, with no atom moved and the spins started along c. All the others leave it out.", "r²SCAN can give a metal moments that are too large, or that the real one lacks, and can choose the wrong order."], "caution": "Some of these results are doubtful; see the notes after them.", "structure": {"cell": {"a": 15.166, "b": 4.742, "c": 5.42, "beta": 91.95}, "sites": [["Ti", "4i", 0.0803, 0, 0.575], ["Ti", "4i", 0.1517, 0, 0.124], ["Ti", "4i", 0.2686, 0, 0.6516], ["Ti", "4i", 0.4572, 0, 0.7276], ["Ni", "2a", 0, 0, 0], ["Bi", "4i", 0.3466, 0, 0.1812]], "relaxed_in": "r²SCAN", "starting_structure": "a calculated one from the Alexandria database"}, "values": {"magnetic_order": "antiferromagnetic", "kind_of_order_is_decided_in_this_method": false, "net_moment_μB_per_formula_unit": 0.0, "site_moments_μB": {"Ti1": [0.46, -0.46], "Ti2": [0.36, -0.36], "Ti3": [0.8, -0.8], "Ti4": [0.28, -0.28]}, "with_spin_orbit": {"sizes_of_spin_moments_μB": {"Ti": {"from": 0.29, "to": 0.81}}}, "without_it_on_the_same_k_points": {"sizes_of_spin_moments_μB": {"Ti": {"from": 0.29, "to": 0.8}}}, "list_of_orders": [{"order": "the ground state's order (spins opposed in none of the Ti1–Ti1 pairs at 2.52 Å, none of the Ti1–Ti2 pairs at 2.71 Å, all of the Ti1–Ti3 pairs at 2.86 Å, none of the Ti3–Ti4 pairs at 2.88 Å, all of the Ti2–Ti3 pairs at 2.92 Å and all of the Ti1–Ti2 pairs at 3.13 Å)", "energy_meV_per_magnetic_atom": -1.0}, {"order": "spins opposed in none of the Ti1–Ti1 pairs at 2.52 Å, none of the Ti1–Ti2 pairs at 2.71 Å, all of the Ti1–Ti3 pairs at 2.86 Å, none of the Ti3–Ti4 pairs at 2.88 Å, all of the Ti2–Ti3 pairs at 2.92 Å and none of the Ti1–Ti2 pairs at 3.13 Å", "energy_meV_per_magnetic_atom": 0}, {"order": "spins opposed in all of the Ti1–Ti1 pairs at 2.52 Å, none of the Ti1–Ti2 pairs at 2.71 Å, all of the Ti1–Ti3 pairs at 2.86 Å, none of the Ti3–Ti4 pairs at 2.88 Å, all of the Ti2–Ti3 pairs at 2.92 Å and all of the Ti1–Ti2 pairs at 3.13 Å", "energy_meV_per_magnetic_atom": 6.9}]}, "ground_state": {"method": "r²SCAN", "program": "dft", "energy_above_hull_meV_per_atom": 80}, "notes_on_the_results": {"notes": ["By their coarse meshes of k-points, the list's energies can be several meV off.", "The magnetic order is undecided, since the lowest states are too close to rank with confidence. One of them has a net moment of 0.7 μB per formula unit, and the values are for another. Spins are parallel out to 2.54 Å, and opposed in all of the Ti1–Ti3 pairs at 2.87 Å and in none of the Ti3–Ti3 pairs at 2.93 Å. That leaves out the Ti atoms with smaller moments.", "This is the lowest state found from 46 collinear starts. The list's distances and energies, per magnetic atom, are from rougher runs with fewer k-points, on the structure relaxed from parallel spins. With the two compared states relaxed and with the full k-points, this state lies 2.6 meV per magnetic atom below the state that parallel spins led to. Some spins of a parallel start turned over by themselves, so there is no relaxed parallel state to compare with. The list leaves out further states, from +8.5 up. The atoms that count as magnetic here are half of the Ti."]}}